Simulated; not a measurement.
{"formula": "VSb2", "space_group": "Fddd", "property": "Mössbauer parameters", "of": {"nucleus": "121Sb"}, "method": {"name": "r²SCAN", "program": "dft", "known_error": "In our tests its isomer shifts missed 16 measured ones by 0.5 mm/s on average, and its quadrupole couplings missed 83 measured ones of various elements, three of them Sb's, by 10% in the median."}, "notes": ["The parameters are for atoms at rest. Velocities are for the γ ray of 37.13 keV. The coupling is eQVzz, for the ground level's tabulated quadrupole moment Q of −543 mb (Stone, IAEA, INDC(NDS)-0833, 2021). A site's number counts its element's sites in the structure's order.", "The hyperfine field rests on the calculated magnetic order, leaves out its orbital and dipolar parts, and isn't given as a value. At Sb in Pd₂MnSb it was 15% too large (Phys. Rev. C 13, OSTI 7362589).", "The isomer shift is against InSb, from the density at the nucleus by a straight line that is fitted to the measured shifts of 16 sites. In our tests that line put InSb itself at +0.47 mm/s, and not at zero. How well it ranks similar crystals hasn't been tested.", "Spin–orbit coupling is left out, which can move the gradients at and beside Sb. In our tests it moved some heavy elements' by next to nothing, and Bi's in Bi₂Se₃ by over half.", "The gradients are those of the magnetic state, whose order, uneven filling of the orbitals or slight distortion can give a site a gradient or an asymmetry that the structure's symmetry forbids.", "The remaining notes are on the crystal's structure and ground state.", "r²SCAN can give a metal moments that are too large, or that the real one lacks, and can choose the wrong order.", "r²SCAN's large moments on V made several metals' volumes over 5% too large in our tests."], "caution": "The crystal's structure or ground state is in some doubt; see the notes after the results.", "structure": {"origin_choice": 2, "cell": {"a": 5.413, "b": 9.929, "c": 18.609}, "sites": [["V", "16g", 0.125, 0.125, 0.2484], ["Sb", "16f", 0.125, 0.2964, 0.125], ["Sb", "16g", 0.125, 0.125, 0.5471]], "relaxed_in": "r²SCAN", "starting_structure": "a calculated one from the Open Quantum Materials Database"}, "values": {"sites": {"Sb1": {"isomer_shift_mm_per_s": -0.75, "quadrupole_coupling_mm_per_s": 8.59, "Vzz_1e21_V_per_m2": -19.6, "asymmetry": 0.71, "Vzz_axis": "at 27° to its shortest bond (to V)", "contact_hyperfine_field_T": null}, "Sb2": {"isomer_shift_mm_per_s": -1.08, "quadrupole_coupling_mm_per_s": 7.02, "Vzz_1e21_V_per_m2": -16.0, "asymmetry": 0.19, "Vzz_axis": "at 22° to its shortest bond (to V)", "contact_hyperfine_field_T": null}}, "mean_isomer_shift_mm_per_s": -0.91}, "ground_state": {"method": "r²SCAN", "program": "dft", "energy_above_hull_meV_per_atom": 148, "magnetic_order": "antiferromagnetic"}, "notes_on_the_results": {"notes": ["At Sb1 the calculation gives a contact hyperfine field of size 12.6 T.", "At Sb2 the calculation gives a contact hyperfine field of size 23.0 T.", "By Löwdin's projections, Sb1's valence shell holds 1.71 s and 3.41 p electrons, of which the p orbital along the axis of Vzz holds 1.26 electrons, and the two across it 1.07 each on average; Sb2's valence shell holds 1.73 s and 3.38 p electrons, of which the p orbital along the axis of Vzz holds 1.24 electrons, and the two across it 1.07 each on average. These counts move charge from anions to cations, so they compare only between sites with like neighbours, and to about 0.03 electron. In our tests an imbalance of under 0.2 electron followed the gradient poorly. In a few test crystals an s electron was worth about −19 mm/s of shift, and a p electron +1.", "The remaining notes are on the crystal's structure and ground state.", "Another structure of this formula, one built by analogy with a form of CrSb₂, in space group Pnnm, lies 93 meV per atom below the crystal.", "Another structure of this formula, a measured one (COD 8100157) in space group I4/mcm, lies 43 meV per atom below the crystal."]}, "run_times": {"this_property": ["r²SCAN single point with electric field gradients, 2 runs (12 atoms, spin-polarised): 72 s (384 k-points) and 6.1 min (768 k-points) on 16 vCPUs (Intel Xeon).", "r²SCAN single point (12 atoms, 384 k-points, spin-polarised): 2.0 min on 16 vCPUs (Intel Xeon).", "Together these used 2.5 vCPU-hours."]}}